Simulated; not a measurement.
{"formula": "Ni2AuSn4", "space_group": "R-3m", "property": "surface energy and work function", "of": {"face": "(1 0 -1 1)", "termination": "Sn, with Sn at 0.69 Å and Ni at 1.05 Å beneath it as cut"}, "method": {"name": "r²SCAN on a slab", "program": "dft", "known_error": "In our r²SCAN tests, work functions were 0.2 eV too low on average and up to 0.7 (37 faces of 16 crystals), and five elements' mean surface energies within 21% of measurement; compounds' are untested."}, "notes": ["The slab has no spin, so any moment that Ni would take up at the face is left out.", "The surface stress is rough: in our test on one face of a metal, it went from 0.8 to 1.9 N/m with the mesh and the thickness.", "The cut breaks 13.2 Sn–Sn (3.03 to 3.19 Å), 10.5 Ni–Sn (2.60 to 2.71 Å) and 5.3 Au–Sn (2.87 Å) bonds per nm², for the two new faces together.", "The slab is bare and stoichiometric. A learned potential (PET-OMat) chose its cut and starting positions, from which r²SCAN relaxed it. A reconstruction may have been missed, and no other thickness was tried.", "The values leave out spin–orbit coupling."], "values": {"surface_energy_J_per_m2": 0.81, "work_function_eV": 4.49, "tensile_surface_stress_averaged_over_directions_N_per_m": 0.5, "outer_atoms_move_out_from_slab_middle_A": {"Sn": -0.22}}, "structure": {"cell": {"a": 4.236, "c": 26.616}, "sites": [["Ni", "6c", 0, 0, 0.0997], ["Au", "3a", 0, 0, 0], ["Sn", "6c", 0, 0, 0.2004], ["Sn", "6c", 0, 0, 0.3894]], "relaxed_in": "r²SCAN", "starting_structure": "a calculated one from the Materials Project", "slab": {"atoms": 28, "thickness_A": 14.5, "surface_cell": {"a": 4.24, "b": 9.2, "gamma": 103.3}}}, "ground_state": {"method": "r²SCAN", "program": "dft", "energy_above_hull_meV_per_atom": 0, "magnetic_order": "none"}, "run_times": {"this_property": ["The learned potential PET-OMat, first guess at the structure, which DFT may not use (7 atoms): 11 s on 4 vCPUs (AMD EPYC).", "The learned potential PET-OMat, screening and relaxations of candidate slabs, 3 runs (at most 112 atoms): from 28 s (1 face) to 2.1 min (14 faces) on 16 vCPUs, summing to 3.3 min.", "r²SCAN relaxation in a fixed cell, 3 runs (cell with vacuum, 5 steps): from 11 s (14 atoms, 81 k-points) to 56 s (28 atoms, 36 k-points) on 16 vCPUs (AMD EPYC), summing to 1.9 min.", "r²SCAN single point, 2 runs (28 atoms, 78 k-points, cell with vacuum): 47 to 61 s each on 16 vCPUs (AMD EPYC).", "r²SCAN single point, 4 runs: from 26 s (14 atoms, 169 k-points, cell with vacuum) to 1.7 min (7 atoms, 1,482 k-points) on 4 vCPUs (AMD EPYC), summing to 4.7 min.", "Together these used 2.2 vCPU-hours.", "These runs were for 3 cuts of its faces together."]}}